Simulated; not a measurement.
{"formula": "Y2WO6", "space_group": "P2/c", "property": "band gap under pressure", "method": {"name": "r²SCAN, from cells of slightly less and more volume with the shape and atoms relaxed, at 0 K", "program": "dft", "known_error": "In our tests of r²SCAN on nine mostly stiff crystals without moments, the gap's dE/d ln V was on average 1.0 eV from the measured one and its dE/dP 7 meV per GPa, though a soft crystal's error per GPa can be many times that."}, "notes": ["The slopes leave out spin–orbit coupling, which can change them.", "The remaining notes are on the crystal's structure and ground state.", "In a wide-gap oxide of Ti, V, Nb, Ta, Mo or W, the gap in r²SCAN is typically 0 to 15% below the measured edge of absorption, by our tests."], "caution": "Some of these results are doubtful; see the notes after them.", "structure": {"cell": {"a": 7.621, "b": 5.339, "c": 11.363, "beta": 104.46}, "sites": [["Y", "2e", 0, 0.182, 0.25], ["Y", "2f", 0.5, 0.2374, 0.25], ["Y", "4g", 0.2984, 0.3113, 0.9222], ["W", "4g", 0.221, 0.2469, 0.613], ["O", "4g", 0.0095, 0.1419, 0.8883], ["O", "4g", 0.1346, 0.348, 0.4525], ["O", "4g", 0.2103, 0.4872, 0.2281], ["O", "4g", 0.2848, 0.037, 0.7711], ["O", "4g", 0.3516, 0.0208, 0.0702], ["O", "4g", 0.4369, 0.4627, 0.6036]], "relaxed_in": "r²SCAN", "starting_structure": "a calculated one from the Materials Project"}, "values": {"gap_slope_with_pressure_meV_per_GPa": null, "gap_slope_with_log_volume_eV": null, "least_direct_gap_slope_with_log_volume_eV": null, "hydrostatic_bulk_modulus_GPa": 163}, "ground_state": {"method": "r²SCAN", "program": "dft", "energy_above_hull_meV_per_atom": 0, "band_gap_eV": 3.76, "band_gap_with_spin_orbit_eV": 3.71, "magnetic_order": "none"}, "notes_on_the_results": {"notes": ["With 2% less and more volume (steps of 0.02 in ln V), and the shape and atoms relaxed, the pressure changes by +3.41 and −3.12 GPa, which is a bulk modulus of 163 GPa. Each 1% of volume changes a by 0.37%, b by 0.27% and c by 0.32%, and the angles too.", "The r²SCAN gap changes by +14 meV when squeezed and by −30 meV when stretched. Those make no single slope. The squeezed side alone gives a dE/d ln V of −0.71 eV and the stretched side −1.51, and neither counts as a result.", "The least direct gap changes by +16 meV when squeezed and by −33 meV when stretched. Those make no single slope. The squeezed side alone gives a dE/d ln V of −0.80 eV and the stretched side −1.67, and neither counts as a result."]}, "run_times": {"this_property": ["r²SCAN relaxation in a fixed cell, 7 runs (36 atoms, 96 k-points): from 27 s (2 steps) to 4.5 min (8 steps) on 16 vCPUs, summing to 14 min.", "r²SCAN single point with band energies, 3 runs (36 atoms): from 29 s (18 k-points, bands at 55 k-points) to 35 s (24 k-points, bands at 56 k-points) on 16 vCPUs (AMD EPYC), summing to 98 s.", "Together these used 4.1 vCPU-hours."]}}